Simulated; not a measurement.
{"formula": "Hg2(H4TeO6)(H6TeO6)·2H2O", "space_group": "P-1", "property": "orbital make-up of the electronic states", "method": {"name": "r²SCAN+rVV10, with Löwdin's projections of the states", "program": "our DFT code", "known_error": "In our tests on 61 crystals, our DFT code and VASP agreed within 0.05 eV on a centre and 1 point on a share nine times in ten, but another choice of orbitals often changes a share by 10 to 60% of itself, and typically moves a centre by 0.1 eV, or by 0.3 for an early metal's d and 0.7 for a metal's p."}, "notes": ["Our DFT code projects the states on free atoms' orbitals, made orthogonal by Löwdin's method, and our own script averages over energy, so counts and shares are approximate.", "A shell's centre is the mean energy of the middle 80% of its filled states, over all its element's atoms, and its marks are the means around their 10% and 90% points. Its count includes its share of the bonds, so a formally empty shell has one too.", "What a shell has below the lowest energy that is counted, as in the 2s bands of N, O and F, is left out, so its count can be short.", "Energies are from the valence-band top, and states are counted down to −12 eV, or −17 for Hg 5d and Te 5s. A shell may have gaps between its marks, so its centre is a mean and needn't be a level. Weight in a distant band can pull a mark far out, and the centre too.", "The shares of the highest filled and the lowest empty state are means over any states that are degenerate with them. Those within 0.3 eV can differ, since a flatter band nearby can outweigh that state.", "These states are calculated without spin–orbit coupling, which would split Hg 5d and Te 5p.", "The remaining notes are on the crystal's structure and ground state.", "The gap in r²SCAN+rVV10 is typically 20 to 30% too narrow, by our tests."], "caution": "Some of these results are doubtful; see the notes after them.", "structure": {"cell": {"a": 6.001, "b": 6.562, "c": 8.736, "alpha": 91.34, "beta": 106.55, "gamma": 95.31}, "sites": [["Hg", "2i", 0.321, 0.0544, 0.4014], ["H", "2i", 0.0783, 0.2606, 0.718], ["H", "2i", 0.1271, 0.7266, 0.7438], ["H", "2i", 0.1916, 0.3565, 1.014], ["H", "2i", 0.283, 0.4984, 0.3356], ["H", "2i", 0.3809, 0.6656, 0.1348], ["H", "2i", 0.4356, 1.0357, 0.0885], ["H", "2i", 0.4683, 0.5151, 0.7938], ["Te", "1a", 0, 0, 0], ["Te", "1g", 0, 0.5, 0.5], ["O", "2i", 0.026, 0.24, 0.6004], ["O", "2i", 0.038, 0.1241, 0.2017], ["O", "2i", 0.1103, 0.2556, 0.9248], ["O", "2i", 0.2133, 0.6352, 0.6926], ["O", "2i", 0.2672, 0.442, 0.4368], ["O", "2i", 0.3217, 0.9162, 0.0695], ["O", "2i", 0.3721, 0.5237, 0.1662]], "relaxed_in": "r²SCAN+rVV10", "starting_structure": "a calculated one from the Materials Project"}, "values": {"filled_shells": {"Hg 5d": {"electrons_per_atom": 9.9, "centre_eV": -4.51, "lower_mark_eV": -5.8, "upper_mark_eV": -3.0}, "H 1s": {"electrons_per_atom": 0.3, "centre_eV": -6.69, "lower_mark_eV": -8.7, "upper_mark_eV": -4.1}, "Te 5s": {"electrons_per_atom": 0.7, "centre_eV": -10.62, "lower_mark_eV": -10.9, "upper_mark_eV": -8.1}, "Te 5p": {"electrons_per_atom": 1.3, "centre_eV": -6.26, "lower_mark_eV": -7.9, "upper_mark_eV": -3.3}, "O 2p": {"electrons_per_atom": 5.0, "centre_eV": -3.26, "lower_mark_eV": -7.3, "upper_mark_eV": -1.0}}, "shares_within_0.3_eV_of_the_valence_band_top_percent": {"O 2p": 42, "Hg 5d": 2, "the rest": 55}, "shares_within_0.3_eV_of_the_conduction_band_bottom_percent": {"O 2p": 29, "Te 5s": 20, "H 1s": 10, "Hg 5d": 2, "Te 5p": 1, "the rest": 39}, "shares_of_the_highest_filled_state_percent": {"O 2p": 45, "Hg 5d": 2, "the rest": 53}, "shares_of_the_lowest_empty_state_percent": {"O 2p": 26, "Te 5s": 17, "H 1s": 15, "Hg 5d": 2, "Te 5p": 1, "the rest": 39}}, "ground_state": {"method": "r²SCAN+rVV10", "program": "our DFT code", "energy_above_hull_meV_per_atom": 19, "magnetic_order": "none"}, "notes_on_the_results": {"notes": ["The rest of the states lies in shells that aren't named, such as most elements' outer s, or in no orbital, as between the atoms. At the valence-band top it is so large that the named shells are a poor description. Most metals' empty p shells aren't projected on, so their neighbours' counts and shares take in part of that weight."]}, "run_times": {"this_property": ["Our DFT code, r²SCAN+rVV10 single point with density of states (32 atoms, 60 k-points, 630-point k-mesh for the density of states): 72 s on 16 vCPUs (AMD EPYC)."]}}